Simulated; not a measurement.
{"formula": "NaNbCl6", "space_group": "P2_1/c", "property": "relaxed structure and formation energy", "method": {"name": "r²SCAN+rVV10", "program": "dft", "known_error": "On layered crystals in our tests, it missed measured formation enthalpies by 0.08 eV per atom and volumes by 1.9% on average. Its competing phases and elements may have used any of our builds. Put on one zero, their energies agreed within 0.13 meV per atom in nine of ten, but about one magnetic run in fifty ended in another state."}, "notes": ["A learned potential took the relaxation's first steps, and DFT finished it. No distortion of lower symmetry was looked for, except any that an order of spins or orbitals brings, so the crystal may be unstable against one.", "The hull is built from a list of measured and predicted phases of these elements, in the same method. Most of those were relaxed by a learned potential and then loosely by DFT, which in a few left the potential's cell as it was.", "In our tests the cohesive energies of 22 transition metals missed by 0.4 eV per atom on average, and a compound carries its elements' errors in proportion.", "A label such as Cl1 counts that element's sites, in the structure's order.", "The formation energy is relative to bcc Na, bcc Nb and Cl₂ molecules.", "Our list of phases has no other structure of this formula, so none was compared.", "The gap of a halide in r²SCAN+rVV10 is typically 25 to 35% too narrow, by our tests."], "structure": {"cell": {"a": 6.308, "b": 6.79, "c": 18.73, "beta": 91.15}, "sites": [["Na", "4e", 0.2033, 0.1878, 0.2527], ["Nb", "4e", 0.2592, 0.7145, 0.6129], ["Cl", "4e", 0.0506, 0.0345, 0.8461], ["Cl", "4e", 0.0816, 0.0097, 0.654], ["Cl", "4e", 0.1056, 0.7472, 0.0028], ["Cl", "4e", 0.3835, 0.6826, 0.7391], ["Cl", "4e", 0.4146, 0.0852, 0.0889], ["Cl", "4e", 0.4409, 0.1052, 0.4107]], "relaxed_in": "r²SCAN+rVV10", "before_relaxation": {"source": "a measured one from the Crystallography Open Database", "space_group": "P2_1/c", "cell": {"a": 6.398, "b": 6.85, "c": 19.012, "beta": 90.72}, "sites": [["Na", "4e", 0.2091, 0.1932, 0.2512], ["Nb", "4e", 0.2565, 0.7168, 0.612], ["Cl", "4e", 0.0453, 0.0373, 0.8469], ["Cl", "4e", 0.077, 0.0049, 0.6524], ["Cl", "4e", 0.1117, 0.748, 0.0043], ["Cl", "4e", 0.3763, 0.6864, 0.7359], ["Cl", "4e", 0.4127, 0.0768, 0.0898], ["Cl", "4e", 0.4516, 0.1022, 0.4099]]}}, "values": {"formation_energy_eV_per_atom": -1.729, "energy_above_hull_meV_per_atom": 0, "cohesive_energy_eV_per_atom": 3.7, "band_gap_eV": 2.54, "gap_is_direct": true, "least_direct_gap_eV": 2.54, "density_g_per_cm3": 2.72, "volume_Å3_per_atom": 25.06, "magnetic_order": "none", "dimensions_of_bonding": 2, "is_polar": false, "nearest_neighbours_Å": {"Nb–Cl": 2.28, "Na–Cl": 2.75}, "neighbours": {"Na": "8 Cl (6 at 2.75 to 2.86 and 2 at 3.34 to 3.44 Å) [1 more Cl at 3.81 Å]", "Nb": "6 Cl at 2.28 to 2.48 Å [NbCl₆ octahedron, angles 84 to 96°]", "Cl1, Cl2 and Cl4": "1 Nb at 2.43 to 2.48 Å and 2 Na at 2.75 to 2.86 Å", "Cl3": "1 Nb at 2.28 Å", "Cl5 and Cl6": "1 Nb at 2.30 to 2.31 Å and 1 Na at 3.34 to 3.44 Å"}, "shortest_distances_of_other_pairs_Å": {"Na–Nb": 3.8}, "lowest_mixture_of_other_formulas": [{"formula": "NbCl5", "space_group": "C2/m", "share_of_atoms": 0.75, "formation_energy_eV_per_atom": -1.579, "structure_is_from": "the Materials Project"}, {"formula": "NaCl", "space_group": "Fm-3m", "share_of_atoms": 0.25, "formation_energy_eV_per_atom": -2.147, "structure_is_from": "the Materials Project"}], "energy_above_that_mixture_meV_per_atom": -8}, "measured": ["Measured at an unlisted temperature: a = 6.398 Å, b = 6.850 Å, c = 19.012 Å and β = 90.72° (Henke, Zeitschrift für Kristallographie 198, 1, 1992; COD 8103950). The relaxed volume is 3.7% smaller. In the measured cell, the relaxed fractional coordinates put every atom within 0.08 Å of its measured place.", "Measured: volume 26.04 Å³/atom (diffraction)."], "notes_on_the_results": {"notes": ["Through its 8 Cl, Na shares a face with 1 Nb, edges with 2 Na and 2 Nb, and corners with 2 Na and 1 Nb. Through its 6 Cl, Nb shares a face with 1 Na, edges with 2 Na, and a corner with 1 Na.", "The strongest bonds, judged by their lengths, form layers, and the shortest contact between those is Cl–Cl at 3.53 Å.", "The relaxed crystal is itself among the listed phases, one from the Materials Project, and the Materials Project or the COD lists a sample in its space group.", "No moments survive from a start with parallel spins.", "The band gap is direct, at Γ. The conduction bands are as low at the zone-boundary point k = (0.5, 0, 0), to within 0.01 eV. Here k is in the reciprocal axes of the conventional cell."]}, "run_times": {"relaxation_and_ground_state": ["The learned potential PET-MAD, first guess at the structure, which DFT may not use (32 atoms): 13 s on 4 vCPUs (AMD EPYC).", "r²SCAN+rVV10 single point (32 atoms, 12 k-points, spin-polarised): 15 s on 16 vCPUs (AMD EPYC).", "r²SCAN+rVV10 relaxation, 2 runs (32 atoms): 21 s (50 k-points, 2 steps) and 26 s (12 k-points, 8 steps) on 16 vCPUs (AMD EPYC).", "r²SCAN+rVV10 single point with band energies, 3 runs (32 atoms, 12 k-points): from 12 s (bands at 11 k-points) to 28 s (bands at 56 k-points) on 16 vCPUs (AMD EPYC), summing to 64 s.", "Together these used 34 vCPU-minutes."]}}